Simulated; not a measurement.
{"formula": "Na6ZnSn2", "space_group": "C2/m", "property": "band gap under pressure", "method": {"name": "r²SCAN, from cells of slightly less and more volume with the shape and atoms relaxed, at 0 K", "program": "dft", "known_error": "In our tests of r²SCAN on nine mostly stiff crystals without moments, the gap's dE/d ln V was on average 1.0 eV from the measured one and its dE/dP 7 meV per GPa, though a soft crystal's error per GPa can be many times that."}, "notes": ["The slopes leave out spin–orbit coupling, which can change them."], "caution": "Some of these results are doubtful; see the notes after them.", "structure": {"cell": {"a": 10.017, "b": 5.459, "c": 9.329, "beta": 98.34}, "sites": [["Na", "4i", 0.1743, 0, 0.5916], ["Na", "4i", 0.2929, 0, 0.9305], ["Na", "4i", 0.4701, 0, 0.2729], ["Zn", "2a", 0, 0, 0], ["Sn", "4i", 0.145, 0, 0.2496]], "relaxed_in": "r²SCAN", "starting_structure": "a measured one from the Crystallography Open Database"}, "values": {"gap_slope_with_pressure_meV_per_GPa": -54.9, "gap_slope_with_log_volume_eV": 0.96, "least_direct_gap_slope_with_log_volume_eV": -2.86, "hydrostatic_bulk_modulus_GPa": 17.4}, "ground_state": {"method": "r²SCAN", "program": "dft", "energy_above_hull_meV_per_atom": 0, "band_gap_eV": 0.09, "band_gap_with_spin_orbit_eV": 0.07, "magnetic_order": "none"}, "notes_on_the_results": {"notes": ["With 1% less and more volume (steps of 0.01 in ln V), and the shape and atoms relaxed, the pressure changes by +0.18 and −0.17 GPa, which is a bulk modulus of 17.4 GPa. Each 1% of volume changes a by 0.35%, b by 0.24% and c by 0.45%, and the angles too.", "The r²SCAN gap changes by −10 meV when squeezed and by +9 meV when stretched, so dE/d ln V is 0.96 eV and dE/dP is −54.9 meV per GPa.", "The least direct gap changes by +28 meV when squeezed and by −29 meV when stretched, so its dE/d ln V is −2.86 eV and its dE/dP is 164.0 meV per GPa.", "A slope of under 1 eV in the volume is within the method's error, so even its sign is unsure.", "The remaining notes are on the crystal's structure and ground state.", "In r²SCAN, a gap as narrow as this crystal's is often half the real one, or less."]}, "run_times": {"this_property": ["r²SCAN relaxation in a fixed cell, 9 runs (9 atoms, 160 k-points): from 7 s (1 step) to 13 s (4 steps) on 16 vCPUs (AMD EPYC), summing to 97 s.", "r²SCAN single point with band energies, 3 runs (9 atoms): from 12 s (96 k-points, bands at 162 k-points) to 16 s (160 k-points, bands at 244 k-points) on 16 vCPUs (AMD EPYC), summing to 41 s.", "Together these used 37 vCPU-minutes."]}}